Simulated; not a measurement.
{"formula": "BaNiO2", "space_group": "Cmcm", "property": "point defect", "of": {"defect": "Ba on Ni's site"}, "method": {"name": "HSE06 supercell at one k-point, with the atoms held where r²SCAN left them after a search in PBEsol, and corrected for its size", "program": "VASP 6.6.1, with our DFT code for the band gap and the permittivities, and pydefect 0.10.1 for the correction", "known_error": "This sort of defect wasn't checked systematically, but donors' levels deeper than 0.1 eV were 0.3 eV from measured ones on average, and anion vacancies' 0.5 eV."}, "notes": ["Charges from +2 to −2 were calculated, in a supercell of 48 atoms whose images lie 9.5 Å apart. There, at one mean-value k-point, away from Γ, VASP relaxed eleven defect structures with PBEsol, and then, with r²SCAN, the best at each charge that the defect held. A relaxation stops, often at its first step in the second functional, once it is predicted to gain under 4 meV more in the first or 8 meV in the second, and that gain is counted. One that runs out of steps may have up to 50 meV left. The size correction (after Kumagai and Oba) uses a static permittivity of 11 to 74 by axis.", "An electron that might trap itself beside it wasn't sought. Only the nearest neighbours are listed, so longer bonds may be left out. The host's Ni may turn high-spin beside a defect, which wasn't sought, so lower states may have been missed.", "In such a compound of Ni, HSE06's gap may be too wide as well as too narrow, and the levels' depths err with it."], "caution": "Some of these results are doubtful; see the notes after them.", "structure": {"cell": {"a": 5.707, "b": 9.254, "c": 4.75}, "sites": [["Ba", "4c", 0, 0.3449, 0.25], ["Ni", "4a", 0, 0, 0], ["O", "8g", 0.2192, 0.0795, 0.25]], "relaxed_in": "r²SCAN", "starting_structure": "a calculated one from the Materials Project"}, "values": {"host_band_gap_eV": 2.68, "stable_charges": null, "transition_levels": [{"charges": "+1/0", "above_valence_band_eV": null, "below_conduction_band_eV": null}]}, "ground_state": {"method": "r²SCAN", "program": "our DFT code", "energy_above_hull_meV_per_atom": 0, "magnetic_order": "none"}, "notes_on_the_results": {"notes": ["VASP then ran HSE06 on two of the defect's structures and on the perfect cell, with the atoms held. Those are the states that were stable in r²SCAN or might become so, and the hybrid hasn't tested any other charge. The valence-band top is the perfect cell's highest level, moved by r²SCAN's step from its k-point to the true top, and the gap of 2.7 eV is HSE06's by our DFT code.", "The study in r²SCAN has these doubts. At a charge of +1 no opposite charge draws the hole, and the perfect crystal may trap one about as deeply, as it did in about half of our other such cases. So that charge's energy and levels aren't settled. Whether a charge more positive than 0 is stable isn't known, since that turns on an energy that this method can't give. The hybrid ran only on its structures, so a level beside a charge of +1 isn't settled here either.", "As the Fermi level rises through the gap, the defect's charge seems to go from +1 to 0. (+1/0) isn't settled, and came out 0.32 eV above the valence-band top and 2.36 eV below the conduction-band bottom. No negative state was found to be stable in the gap.", "Counting from the valence-band top, the study from r²SCAN's energies, in the same gap, has (+1/0) at 0.23 eV. That study's energy at a charge of +1 isn't plain r²SCAN's, whose self-interaction tends to spread a carrier. The trapped hole's energy is taken from its orbital, as calculated in the same structure without that carrier. Not all of that study's levels are settled.", "At a charge of 0, it has 6 O at 2.44 to 2.93 Å and 1 Ni at 2.58 Å, where Ni had 4 O at 1.88 Å and 1 Ni at 2.38 Å, and lies 1.5 Å off the site. At a charge of +1, with one unpaired electron and 85% of the atoms' spin on two Ni, it has 6 O at 2.45 to 2.90 Å and 1 Ni at 2.63 Å, where Ni had 4 O at 1.88 Å and 1 Ni at 2.38 Å, and lies 1.5 Å off the site.", "Not every starting structure settled in the search for a distortion that traps a hole at a charge of 0, so a lower state at a charge of +1 may have been missed.", "The remaining notes are on the crystal's structure and ground state.", "At its size, the gap in r²SCAN is typically 20 to 40% too narrow, by our tests, and can be under half the real one."]}, "run_times": {"this_property": ["Our DFT code, r²SCAN single point (8 atoms, 72 k-points): 6 s on 4 vCPUs (AMD EPYC).", "Our DFT code, HSE06 single point with band energies (8 atoms, 126 k-points, bands at 5 k-points): 72 s on 16 vCPUs (AMD EPYC).", "Our DFT code, r²SCAN single point with band energies (8 atoms, 180 k-points, bands at 4 k-points): 7 s on 4 vCPUs (AMD EPYC).", "Our DFT code, r²SCAN DFPT Γ-point phonons, permittivity and Born charges with their ground state (8 atoms, 216 k-points, further k-points of its own for the field's response): 41 s on 16 vCPUs (AMD EPYC).", "Our DFT code, r²SCAN DFPT Γ-point phonons with their ground state (8 atoms, 756 k-points): 35 s on 16 vCPUs (AMD EPYC).", "pydefect, finite-size charge corrections, 17 runs: 2 to 8 s each on 4 vCPUs, summing to 56 s.", "Its runs, timed or not, include those on the perfect crystal, and the semilocal search for the defect's structures."]}}